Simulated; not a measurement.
{"formula": "SrAm2Ti2O7", "space_group": "I4/mmm", "property": "magnetic ground state among collinear orders", "method": {"name": "r²SCAN+U (U = 1.4 eV on Ti)", "program": "dft", "known_error": "On oxides and halides with a U in our tests, it told rightly whether a magnet has a net moment or is an antiferromagnet in 158 of 184, missed measured ordered moments by 0.3 μB on average, and gave an order to 10 of 11 that really have none."}, "notes": ["The moments are spins alone, and a site's is that within a sphere whose radius is about 0.4 of its atom's shortest bond.", "The values with spin–orbit coupling rest on a further run, with no atom moved and the spins started along c. All the others leave it out.", "Nearly all the compounds of Am from which the hull is built are copies of like elements' compounds, so a missing competing phase is likelier than usual.", "A partly filled 5f shell has several states in r²SCAN, and a calculation can end in one that is up to 0.1 eV per atom above the lowest, with another gap and another ranking of the magnetic orders. In our tests against measurement, r²SCAN bound trivalent americium too weakly, by about 0.8 eV for each Am atom, and tetravalent by 0.4. So it can make americium divalent where it really isn't.", "The moments on americium are the spins alone, without the orbital moment. In trivalent americium, the usual kind, the orbital moment cancels the spin, so americium may really have no moment.", "r²SCAN puts the filled 5f levels of americium too high and the empty ones too low, which can close a gap."], "caution": "Some of these results are doubtful; see the notes after them.", "values": {"magnetic_order": "antiferromagnetic", "kind_of_order_is_decided_in_this_method": true, "net_moment_μB_per_formula_unit": 0.0, "site_moments_μB": {"Am": [5.88, -5.88]}, "with_spin_orbit": {"sizes_of_spin_moments_μB": {"Am": 5.66}}, "without_it_on_the_same_k_points": {"sizes_of_spin_moments_μB": {"Am": 5.88}}, "list_of_orders": [{"order": "the ground state's order (spins opposed in half of the Am–Am pairs at 3.84 Å, all at 3.92 Å, none at 5.54 Å and all at 7.38 Å)", "energy_meV_per_magnetic_atom": -5.4}, {"order": "spins opposed in half of the Am–Am pairs at 3.84 Å, all at 3.92 Å, none at 5.54 Å and none at 7.38 Å", "energy_meV_per_magnetic_atom": -4.5}, {"order": "spins opposed in all of the Am–Am pairs at 3.84 Å, none at 3.92 Å, none at 5.54 Å and all at 7.38 Å", "energy_meV_per_magnetic_atom": -1.3}, {"order": "spins opposed in all of the Am–Am pairs at 3.84 Å, none at 3.92 Å, none at 5.54 Å and none at 7.38 Å", "energy_meV_per_magnetic_atom": -1.1}, {"order": "parallel spins", "energy_meV_per_magnetic_atom": 0}, {"order": "spins opposed in half of the Am–Am pairs at 3.84 Å, half at 3.92 Å, all at 5.54 Å and all at 7.38 Å", "energy_meV_per_magnetic_atom": 11.5}]}, "structure": {"cell": {"a": 3.919, "c": 20.02}, "sites": [["Sr", "2a", 0, 0, 0], ["Am", "4e", 0, 0, 0.1833], ["Ti", "4e", 0, 0, 0.4009], ["O", "2b", 0, 0, 0.5], ["O", "4e", 0, 0, 0.302], ["O", "8g", 0, 0.5, 0.0991]], "relaxed_in": "r²SCAN+U (U = 1.4 eV on Ti)", "starting_structure": "a guess, made by putting other elements into another crystal's structure, with its cell estimated from like compounds, by learned potentials and a fit to DFT's volumes"}, "ground_state": {"method": "r²SCAN+U", "program": "dft", "energy_above_hull_meV_per_atom": 0}, "notes_on_the_results": {"notes": ["By their coarse meshes of k-points, the list's energies can be several meV off.", "Spins are opposed in half of the Am–Am pairs at 3.85 Å and in all at 3.92 Å. The pairs that O bridges at over 140° are Am–O–Am at 5.54 Å (168°), all parallel.", "This is the lowest state found from 18 collinear starts. The list's distances and energies, per Am, are from rougher runs with fewer k-points, on the structure relaxed from parallel spins. With the two compared states relaxed and with the full k-points, this state lies 7.4 meV per Am below parallel spins. The list leaves out further states, from +5.6 up.", "The crystal comes out as a metal with its U, which suits insulators: a U favours moments, and an order of charges or orbitals that would open a gap can be missed.", "Spin–orbit coupling takes the ground state's density of states at the Fermi level from 0.14 to 0.35 per eV per atom."]}}